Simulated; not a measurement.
{"molecule": "ReH", "what": "How rhenium monohydride ionises, takes up an electron and breaks into ions, in the gas", "formula": "HRe", "about": "Each species is calculated as one molecule in vacuum, in its lowest form found. Molecules are chosen to fill series, and some have never been made.", "series": ["The ions of MH, in the gas", "The ions of ReX, in the gas", "The ions of ReOₙH, in the gas", "The ions of ReHₙ, in the gas", "Ions by the loss of H from MH, in the gas", "Ions by the loss of X from ReX, in the gas", "Ions by the loss of H from ReOₙH, in the gas", "Ions by the loss of H from ReHₙ, in the gas"], "method": {"program": "PySCF 2.15.1, with density fitting. Our own code converges most of its orbitals, by direct minimisation, moves the atoms, and does some of its sums in a faster order.", "structures": "Relaxed in ωB97X-D3(BJ) and def2-TZVP (def2-SVP on C and H past 12 atoms), with core potentials beyond Kr, and with diffuse s and p functions for an anion. Differences of its forces gave the harmonic vibrations. Hirshfeld's charges and spins rest on spherical, spin-restricted Hartree–Fock atoms in their ground configurations, with fractional fillings.", "search": "A neutral's shapes, conformers and spins were searched with the learned potential OrbMol-v2, and then with DFT. Each ion was relaxed in its likely spins, first in def2-SVP, from the neutral's structure, from forms that the potential proposed and, with up to 8 atoms, from stretched and bent ones. It's the lowest form that any start reached, even if its bonds changed. Other isomers weren't searched for, and may lie lower.", "energies": "Differences of single points on those structures, with all electrons and scalar relativity (X2C), in x2c-TZVPPall with diffuse s, p and d functions (on H, x2c-TZVPall with a diffuse s). Each electronic state is the lowest found in ωB97X-D3(BJ), and the other methods start from it. Open shells are unrestricted, and so is a singlet where that was found to lower it. The main method is ωB97M-V, whose VV10 term is added after convergence, and B2GP-PLYP is a double hybrid. Each species has the spin that is lowest in ωB97M-V, unless all three other functionals put another lower. PBE0, and r²SCAN more so, tend to spread a hole or an extra electron too widely, which makes such ions too stable. An anion counts only if it holds its electron, in ωB97M-V and at its own structure, since the energy of one that doesn't depends on the basis.", "CCSD(T)": "On BHandHLYP's determinant of the same state, in x2c-QZVPPall with diffuse s to f functions (on H, x2c-TZVPPall with diffuse s and p). The empty orbitals are cut to the natural ones with fillings over about 10⁻⁴, and MP2 adds the rest. The valence is correlated, with the outer core of groups 1 to 12 and the filled d shell of groups 13 and 14. It isn't extrapolated to a complete basis.", "shared_terms": "Every method's value includes the same spin–orbit shift, from two-component X2C with Boettger's screening, in a split-valence basis, with 30% exact and 70% non-collinear Slater exchange, whose spin part is scaled where a transition metal's spin would otherwise change. In tests that scaling itself lowered a state by up to 0.14 eV (2% of an ionisation energy), and which states had it isn't recorded. The shift can also miss much of a degenerate level's lowering, which matters most in small radicals of heavy metals. Adiabatic values and thresholds are for 0 K, with the same unscaled zero-point energies. Vertical ones have none. An affinity is positive where the anion lies below the neutral."}, "checks_against_measurements": ["On 24 measured vertical ionisation energies of transition metals' compounds (d⁰ and d¹⁰ halides and oxides, metallocenes and two carbonyls), ωB97M-V is off by a mean of 0.22 eV (2.3%), which passes the limit of 5% that was set beforehand, as do its trends. It had no case like this one, so this counts as unchecked.", "On 23 measured adiabatic ionisation energies of transition metals' compounds (small oxides, carbonyls, Cp compounds and three monofluorides), ωB97M-V is off by a mean of 0.22 eV (2.9%), which passes the limit of 5% that was set beforehand, as do its trends. It had no case like this one, so this counts as unchecked.", "On 36 measured adiabatic electron affinities of transition metals' compounds (mostly oxides and carbonyls, with only two halides), ωB97M-V is off by a mean of 0.20 eV (9.8%), which passes the limit of 12% that was set beforehand, as do its trends. It had no case like this one, so this counts as unchecked.", "On 14 measured vertical detachment energies (two thirds of them of metal halides' closed-shell anions), ωB97M-V is off by a mean of 0.13 eV (2.7%), but that is too few to judge. It gave no value for 1 more. Its mean signed error is -2.0%, and its largest is 0.22 eV. Its differences between related molecules are 17% off, and 5 of the 5 that are clearly not zero have the right sign. The other methods' mean errors are PBE0-D3(BJ) 11.1% on 14, r²SCAN-D4 15.0% on 14, B2GP-PLYP-D3(BJ) 5.4% on 14, CCSD(T) 1.2% on 14.", "On 16 measured thresholds of dissociative ionisation (of halomethanes, three hydrides and three carbonyls), ωB97M-V is off by a mean of 0.25 eV (2.1%), which passes the limit of 3% that was set beforehand, as do its trends. It had no case like this one, so this counts as unchecked.", "Vertical affinities and the other thresholds have no check of their own."], "check_of_the_search": "120 of these molecules, of up to 25 atoms, were drawn at random and calculated again from other starts, with twice the search. Of 63 main-group ones, 59 kept their ionisation energies and adiabatic affinity within 0.05 eV (about 0.5% of an ionisation energy), and in 1 a value changed by over 0.2 eV or only one search found the ion. Of 57 with a transition metal, 54 kept their ionisation energies and adiabatic affinity within 0.05 eV (about 0.5% of an ionisation energy), and in none a value changed by over 0.2 eV or only one search found the ion.", "check_in_a_second_code": "Psi4 1.11 repeated ωB97M-V's single points for 56 small molecules drawn at random, from its own first guess and with no search for the electronic state. Of 99 adiabatic ionisation energies and affinities, 88 agree within 0.02 eV (about 0.2% of an ionisation energy, or 1% of an affinity), and 9 differ by over 0.1 eV. In 8 of those Psi4's total energies are the higher, as they would be if it stopped in a higher state. The median difference is 0.3 meV. ", "doubts": ["Some of these results are doubtful; see the notes after them."], "ionisation": {"vertical_ionisation_energy": {"eV": {"ωB97M-V": 7.61, "PBE0-D3(BJ)": 7.27, "r²SCAN-D4": 7.2, "B2GP-PLYP-D3(BJ)": 7.46, "CCSD(T)": 7.38}, "agreement": "They agree on its sign, and span 0.41 eV (5% of ωB97M-V's).", "of_which_eV": {"spin–orbit": 0.06}}, "adiabatic_ionisation_energy": {"eV": {"ωB97M-V": 7.61, "PBE0-D3(BJ)": 7.27, "r²SCAN-D4": 7.2, "B2GP-PLYP-D3(BJ)": 7.46, "CCSD(T)": 7.38}, "agreement": "They agree on its sign, and span 0.41 eV (5% of ωB97M-V's).", "of_which_eV": {"zero-point": 0.0, "spin–orbit": 0.06}}, "the_ion's_relaxation_from_the_neutral's_structure_in_ωB97M-V_eV": 0.0, "the_orbital_that_is_emptied_in_ωB97M-V": {"percent_on": {"Re 6s": 70, "Re 5d": 28}, "rms_radius_Å": 1.7, "without_that_electron_it_is_a": "sextet"}}, "attachment": {"vertical_electron_affinity": {"eV": {"ωB97M-V": 0.64, "PBE0-D3(BJ)": 0.72, "r²SCAN-D4": 0.77, "B2GP-PLYP-D3(BJ)": 0.62, "CCSD(T)": 0.73}, "agreement": "They agree on its sign, and span 0.15 eV (23% of ωB97M-V's).", "of_which_eV": {"spin–orbit": 0.01}}, "adiabatic_electron_affinity": {"eV": {"ωB97M-V": 0.74, "PBE0-D3(BJ)": 0.8, "r²SCAN-D4": 0.85, "B2GP-PLYP-D3(BJ)": 0.69, "CCSD(T)": 0.84}, "agreement": "They agree on its sign, and span 0.16 eV (22% of ωB97M-V's).", "of_which_eV": {"zero-point": 0.04, "spin–orbit": -0.01}}, "anion's_vertical_detachment_energy": {"eV": {"ωB97M-V": 0.63, "PBE0-D3(BJ)": 0.68, "r²SCAN-D4": 0.73, "B2GP-PLYP-D3(BJ)": 0.6, "CCSD(T)": 0.71}, "agreement": "They agree on its sign, and span 0.13 eV (21% of ωB97M-V's).", "of_which_eV": {"spin–orbit": -0.24}}, "the_ion's_relaxation_from_the_neutral's_structure_in_ωB97M-V_eV": -0.08, "the_extra_electron's_orbital_in_the_relaxed_anion_in_ωB97M-V": {"percent_on": {"H 1s": 30, "Re 5d": 19, "Re 6s": 18, "beyond the free atoms' filled and partly filled shells": 34}, "rms_radius_Å": 2.4, "without_that_electron_it_is_a": "quintet"}}, "breaking": {"a_threshold_is": "The least energy that an electron has to bring, for two parts at rest in their lowest forms. An ion can appear later than that, since no barrier or rate of breaking is calculated, and attachment happens only at the molecule's resonances, which aren't calculated either. A negative threshold means that the step gives out energy. To break a bond into neutrals or an ion pair, an electron usually has to excite the molecule first, which can take several eV more than the energy given. Only the breaks that are listed were calculated, and another, such as one within a ligand or the loss of H2 or HX, may need less.", "breaks": [{"parts": [{"species": "Re", "name": "rhenium atom", "spins": {"Re": "sextet", "Re⁺": "septet"}, "in_ωB97M-V_eV": {"adiabatic ionisation energy": 7.96}, "notes": ["No form of Re⁻ was found that holds its electron and lies less than 1 eV above Re, in ωB97X-D3(BJ) and without zero-point energy."]}, {"species": "H", "name": "hydrogen atom", "spins": {"H": "doublet", "H⁺": "singlet", "H⁻": "singlet"}, "in_ωB97M-V_eV": {"adiabatic ionisation energy": 13.45, "adiabatic electron affinity": 0.76}}], "thresholds": [{"bond dissociation energy at 0 K": "ReH → Re + H", "eV": {"ωB97M-V": 2.1, "PBE0-D3(BJ)": 2.17, "r²SCAN-D4": 2.33, "B2GP-PLYP-D3(BJ)": 2.03, "CCSD(T)": 2.01}, "agreement": "They agree on its sign, and span 0.32 eV (15% of ωB97M-V's).", "of_which_eV": {"zero-point": -0.13, "spin–orbit": 0.06}}, {"dissociative ionisation": "e⁻ + ReH → Re⁺ + H + 2 e⁻", "eV": {"ωB97M-V": 10.06, "PBE0-D3(BJ)": 9.68, "r²SCAN-D4": 9.68, "B2GP-PLYP-D3(BJ)": 9.87, "CCSD(T)": 9.73}, "agreement": "They agree on its sign, and span 0.38 eV (4% of ωB97M-V's).", "of_which_eV": {"zero-point": -0.13, "spin–orbit": 0.09}, "dissociation_energy_of_ReH⁺_into_these_in_ωB97M-V_eV": 2.45}, {"dissociative ionisation": "e⁻ + ReH → Re + H⁺ + 2 e⁻", "eV": {"ωB97M-V": 15.55, "PBE0-D3(BJ)": 15.81, "r²SCAN-D4": 15.93, "B2GP-PLYP-D3(BJ)": 15.61, "CCSD(T)": 15.62}, "agreement": "They agree on its sign, and span 0.38 eV (2% of ωB97M-V's).", "of_which_eV": {"zero-point": -0.13, "spin–orbit": 0.06}, "dissociation_energy_of_ReH⁺_into_these_in_ωB97M-V_eV": 7.94}, {"dissociative attachment": "e⁻ + ReH → Re + H⁻", "eV": {"ωB97M-V": 1.34, "PBE0-D3(BJ)": 1.59, "r²SCAN-D4": 1.65, "B2GP-PLYP-D3(BJ)": 1.53, "CCSD(T)": 1.29}, "agreement": "They agree on its sign, and span 0.36 eV (27% of ωB97M-V's).", "of_which_eV": {"zero-point": -0.13, "spin–orbit": 0.06}, "dissociation_energy_of_ReH⁻_into_these_in_ωB97M-V_eV": 2.08}, {"ion pair": "e⁻ + ReH → Re⁺ + H⁻ + e⁻", "eV": {"ωB97M-V": 9.3, "PBE0-D3(BJ)": 9.09, "r²SCAN-D4": 9.0, "B2GP-PLYP-D3(BJ)": 9.36, "CCSD(T)": 9.01}, "agreement": "They agree on its sign, and span 0.36 eV (4% of ωB97M-V's).", "of_which_eV": {"zero-point": -0.13, "spin–orbit": 0.09}}]}], "notes": ["In ωB97M-V the lowest dissociative ionisation here is e⁻ + ReH → Re⁺ + H + 2 e⁻, at 10.06 eV. It's the lowest in the other methods too."]}, "structures": [{"species": "ReH", "spin": "quintet", "⟨S²⟩_in_ωB97M-V": 6.05, "spins_relaxed": ["singlet", "triplet", "quintet", "septet"], "starts_relaxed": {"by the learned potential": 44, "by DFT": 12}, "in_ωB97X-D3(BJ)": {"parts": [{"part": "Re", "count": 1, "Hirshfeld_charge_e": 0.07, "Hirshfeld_spin": 3.98}, {"part": "H", "count": 1, "distances_Å": {"Re–H": 1.638}, "Hirshfeld_charge_e": -0.07, "Hirshfeld_spin": 0.02}], "zero_point_energy_eV": 0.131, "harmonic_wavenumbers_cm⁻¹": "2118", "atoms_Å": "Re 0.000 0.000 0.000; H 0.577 0.473 1.458"}}, {"species": "ReH⁺", "spin": "sextet", "⟨S²⟩_in_ωB97M-V": 8.77, "spins_relaxed": ["doublet", "quartet", "sextet"], "starts_relaxed": {"by DFT": 6}, "in_ωB97X-D3(BJ)": {"parts": [{"part": "Re", "count": 1, "Hirshfeld_charge_e": 0.98, "Hirshfeld_spin": 4.99}, {"part": "H", "count": 1, "distances_Å": {"Re–H": 1.645}, "Hirshfeld_charge_e": 0.02, "Hirshfeld_spin": 0.01}], "zero_point_energy_eV": 0.131, "harmonic_wavenumbers_cm⁻¹": "2118", "atoms_Å": "Re 0.000 0.000 0.000; H 0.484 0.456 1.505"}}, {"species": "ReH⁻", "spin": "sextet", "⟨S²⟩_in_ωB97M-V": 8.78, "spins_relaxed": ["doublet", "quartet", "sextet"], "starts_relaxed": {"by DFT": 9}, "in_ωB97X-D3(BJ)": {"parts": [{"part": "Re", "count": 1, "Hirshfeld_charge_e": -0.76, "Hirshfeld_spin": 4.9}, {"part": "H", "count": 1, "distances_Å": {"Re–H": 1.778}, "Hirshfeld_charge_e": -0.24, "Hirshfeld_spin": 0.1}], "zero_point_energy_eV": 0.092, "harmonic_wavenumbers_cm⁻¹": "1479", "atoms_Å": "Re 0.000 0.000 0.000; H 0.523 0.493 1.627"}}], "notes_on_the_results": {"doubts": ["The spin–orbit shift, which is only rough for a transition metal's ions, is 0.24 eV for the anion's vertical detachment energy."]}, "run_times": ["search over shapes, conformers and spins, with the learned potential OrbMol-v2 (2 atoms): 14 s on 4 vCPUs (AMD EPYC).", "ωB97X-D3(BJ) relaxations of a neutral species, with its vibrations, and its single points in four functionals and with spin–orbit coupling, and its ions at that structure, its Hartree–Fock orbitals and its dipole in small fields, in PySCF, 3 runs (1 to 2 atoms): 6 to 199 s each on 4 vCPUs (AMD EPYC).", "CCSD(T) in a quadruple-zeta basis, in PySCF, 8 runs (1 to 2 atoms): 4 to 85 s each on 4 vCPUs (AMD EPYC).", "ωB97X-D3(BJ) relaxations of a cation, with its vibrations, and its single points in four functionals and with spin–orbit coupling, in PySCF, 3 runs (1 to 2 atoms): 4 to 58 s each on 4 vCPUs (AMD EPYC).", "ωB97X-D3(BJ) relaxations of an anion, with its vibrations, and its single points in four functionals and with spin–orbit coupling, in PySCF, 2 runs (1 to 2 atoms): 4 to 129 s each on 4 vCPUs (AMD EPYC).", "ωB97X-D3(BJ) relaxations of an anion, in PySCF (1 atoms): 19 s on 4 vCPUs (AMD EPYC)."]}